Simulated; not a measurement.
{"formula": "(H3O)Cl", "space_group": "R3m", "property": "effective masses", "method": {"name": "r²SCAN+rVV10 without spin–orbit coupling or phonons, as the bare bands' conductivity masses, averaged over each edge's carriers at 300 K", "program": "The DFT code and BoltzTraP2 26.3.1", "known_error": "We have no test on crystals of molecules, whose masses depend strongly on the functional, and whose real carriers often hop as small polarons."}, "notes": ["A carrier's mass is the harmonic mean over directions.", "The distance to the next band is the least at one k-point, among the states within 0.1 eV of the edge.", "The remaining notes are on the crystal's structure and ground state.", "In a crystal of molecules, the gap in r²SCAN+rVV10 was typically 35 to 45% narrower than by G₀W₀ in our tests."], "caution": "The crystal's structure or ground state is in some doubt; see the notes after the results.", "structure": {"cell": {"a": 4.829, "c": 8.049}, "sites": [["O", "3a", 0, 0, 0], ["H", "9b", 0.1146, 0.8854, 0.0412], ["Cl", "3a", 0, 0, 0.4518]], "relaxed_in": "r²SCAN+rVV10", "starting_structure": "a calculated one from the Materials Project"}, "values": {"electron_mass_mₑ": 0.43, "electron_masses_by_direction_mₑ": {"in the ab plane": 0.4, "along c": 0.48}, "electron_density_of_states_mass_mₑ": 0.42, "effective_density_of_conduction_states_at_300_K_per_cm3": 6.9e+18, "conduction_bottom_at": "Γ", "distance_to_the_next_conduction_band_eV": 3.61, "hole_mass_mₑ": 2.3, "hole_masses_by_direction_mₑ": {"in the ab plane": 3.3, "along c": 1.4}, "hole_density_of_states_mass_mₑ": 2.2, "effective_density_of_valence_states_at_300_K_per_cm3": 8.4e+19, "valence_top_at": "Γ", "distance_to_the_next_valence_band_eV": 0.42}, "ground_state": {"method": "r²SCAN+rVV10", "program": "dft", "energy_above_hull_meV_per_atom": 0, "magnetic_order": "none"}, "notes_on_the_results": {"notes": ["The remaining notes are on the crystal's structure and ground state.", "The crystal's relaxation moved far from the starting structure.", "An estimate puts this formula's other structure higher. It rests on a stored DFT result in the DFT code's r²SCAN, shifted by a fit to the scale of the DFT code's r²SCAN+rVV10. Only the shift depends on a structure that a learned potential relaxed."]}, "run_times": {"this_property": ["r²SCAN+rVV10 single point with band energies, 5 runs (5 atoms, 175 k-points): from 5 s (bands at 42 k-points) to 10 s (bands at 320 k-points) on 4 vCPUs (Intel Xeon), summing to 37 s.", "BoltzTraP2, band interpolation and Boltzmann transport (5 atoms, 4 bands, 329 irreducible k-points): 10 s on 4 vCPUs (AMD EPYC).", "Together these used 3.1 vCPU-minutes."]}}